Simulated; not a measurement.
{"formula": "GeO2", "space_group": "P3_121", "property": "a dopant's or impurity's charge states, levels and formation energy", "of": {"defect": "interstitial W"}, "series": ["Guests between the atoms in GeO2 (P3_121)", "W between the atoms in different crystals"], "results": {"r²SCAN": {"method": {"name": "r²SCAN supercell at one k-point, searched from several starting structures in PBEsol, with more supplied afterwards, corrected for its size, and set against HSE06's band edges, with the energies of the states that are stable or nearly so from a larger supercell of 162 atoms", "program": "VASP 6.6.1 for the supercells and the alignment of the band edges, and our DFT code for the host's permittivities, gap in HSE06 and competing phases, with our own scripts for the search, the relaxations and the size correction", "known_error": "As it's run here, against 10 measured levels of interstitials (all in Si or Ge), this method was 0.08 eV off on average, or 7% of the gap (18% at worst), where guessing mid-gap is 27% off. Any that it didn't find in the gap (2) count as at its edge. That passed our mark. As it's run here, against 33 measured levels of 4d and 5d metals on a site (21 in Si or Ge), this method was 0.18 eV off on average, or 14% of the gap (35% at worst), and mostly too high, where guessing mid-gap is 26% off. Any that it didn't find in the gap (5) count as at its edge. That passed our mark. The tests of the method as it's run here weren't blind: the calculation, and our rules for which values count, were refined after results on those cases had been seen, though nothing was fitted to them. Formation energies were checked only for 8 interstitial 3d metals in Si, and were 0.43 eV (16%) from measured ones on average, and mostly too low.", "formation_energies": "They are VASP's, all raised by 0.06 eV, which is our DFT code's difference from it on single points at a charge of +2, each with its own elements. That is because VASP's PAW files here are lighter. At a charge of +4 the shifted energy still lies about 0.25 eV above our DFT code's."}, "values": {"host_band_gap_in_HSE06_eV": 5.49, "stable_charges": [4, 2, 1, 0], "further_charges_may_be_stable": true, "transition_levels": [{"charges": "+4/+2", "above_valence_band_eV": 2.39, "below_conduction_band_eV": 3.1}, {"charges": "+2/+1", "above_valence_band_eV": 3.84, "below_conduction_band_eV": 1.65}, {"charges": "+1/0", "above_valence_band_eV": 5.16, "below_conduction_band_eV": 0.33}], "formation_energy_with_fermi_level_at_valence_band_top_eV": {"+4": -7.72, "+3": -5.26, "+2": -2.95, "+1": 0.89, "0": 6.05}, "formation_energy_with_fermi_level_in_mid_gap_eV": 2.54, "growth_for_these_energies": {"favours_the_defect": "most", "chemical_potentials_from_elements_at_0_K_eV": {"W": -1.38}, "in_equilibrium_with": ["elemental Ge", "solid W₁₇O₄₇ from the Materials Project"]}, "unpaired_electrons": {"+4": 0, "+2": 0, "+1": 1, "0": 0}}, "bader_charges": {"method": "Bader's partition of r²SCAN's density in our DFT code, on VASP's structures and spins, in units of e. They are usually much smaller than formal charges.", "by_the_cell's_charge": {"+6": {"guest": 3.11, "nearest_neighbours": [{"element": "O", "count": 4, "mean_charge": -1.08, "in_the_perfect_crystal": -1.27}]}, "+4": {"guest": 3.03, "nearest_neighbours": [{"element": "O", "count": 4, "mean_charge": -1.07, "in_the_perfect_crystal": -1.27}]}, "+2": {"guest": 3.05, "nearest_neighbours": [{"element": "O", "count": 4, "mean_charge": -1.12, "in_the_perfect_crystal": -1.27}]}, "+1": {"guest": 2.73, "nearest_neighbours": [{"element": "O", "count": 4, "mean_charge": -1.15, "in_the_perfect_crystal": -1.27}]}, "0": {"guest": 3.02, "nearest_neighbours": [{"element": "O", "count": 4, "mean_charge": -1.11, "in_the_perfect_crystal": -1.27}]}}}, "second_code": {"method": "Our DFT code repeated the stable states in r²SCAN as single points on VASP's structures and spins, with its own PAW files and its own energies of the elements. It then searched each for a lower electronic state, with the spin free and the atoms held. The structures, the band edges, any change in a larger supercell and any hydrogen-like estimate are taken from the first calculation, so those aren't checked.", "levels_above_valence_band": {"(+4/+2)": {"VASP_eV": 2.39, "dft_eV": 2.51, "difference_as_percent_of_the_gap": 2.3}, "(+2/+1)": {"VASP_eV": 3.84, "dft_eV": 3.86, "difference_as_percent_of_the_gap": 0.4}, "(+1/0)": {"VASP_eV": 5.16, "dft_eV": 5.38, "difference_as_percent_of_the_gap": 4.1}}, "formation_energy_from_the_elements_in_mid_gap": {"VASP_eV": 1.1, "dft_eV": 1.16, "difference_as_percent": 5.5}, "search_by_charge": {"+6": "It found no state more than 0.05 eV lower.", "+4": "It found no state more than 0.05 eV lower.", "+2": "It found no state more than 0.05 eV lower.", "+1": "It found no state more than 0.05 eV lower.", "0": "It found no state more than 0.05 eV lower."}}, "g0w0": {"method": "Our DFT code ran G₀W₀ from r²SCAN, without spin–orbit coupling, on the host's own cell, with a k-mesh of 3×3×3, and on the defect's closed shells, with the supercell's 72 sites and one k-point. A closed shell's quasiparticle gives the level with the atoms held, and our own code corrects that for the cell's size, taking its charge as a point. VASP's energy of the relaxation that follows is added where an electron leaves, and subtracted where one arrives. A level that takes several electrons at once is the mean of its steps. These levels weren't converged in the cell's size or checked against measurements, and a d or f level can depend strongly on the functional from which G₀W₀ starts.", "host's_gap_eV": 6.73, "levels": {"(+4/+2)": {"r²SCAN's_level_as_percent_of_HSE06's_gap": 44, "no_value_in_G₀W₀": "Some of the charge went to a band."}, "(+2/+1)": {"r²SCAN's_level_as_percent_of_HSE06's_gap": 70, "G₀W₀'s_level_above_its_valence_band_eV": 4.44, "as_percent_of_its_gap": 66, "steps": [{"from_charge": 2, "to_charge": 1, "G₀W₀'s_level_with_the_atoms_held_eV": 5.23, "change_in_a_larger_supercell_eV": 0.52, "doubt": "The guest has a host atom's site at a charge of +1 but not at +2, so this relaxation energy includes that rearrangement."}]}, "(+1/0)": {"r²SCAN's_level_as_percent_of_HSE06's_gap": 94, "G₀W₀'s_level_above_its_valence_band_eV": 5.56, "as_percent_of_its_gap": 83, "steps": [{"from_charge": 0, "to_charge": 1, "G₀W₀'s_level_with_the_atoms_held_eV": 2.71, "r²SCAN's_relaxation_energy_eV": 2.26}]}}}}, "HSE06": {"method": {"name": "HSE06 supercell at one k-point, with the atoms relaxed from where r²SCAN left them after a search in PBEsol, and also from where the other hybrid did, and from the structures that were supplied afterwards, and corrected for its size, with r²SCAN's changes of energy in a larger supercell of 162 atoms", "program": "Our DFT code, after the semilocal runs in VASP 6.6.1, with our own scripts for the search, the relaxations and the size correction", "known_error": "As it's run here, against 9 measured levels of interstitials (all in Si or Ge), this method was 0.13 eV off on average, or 12% of the gap (28% at worst), where guessing mid-gap is 26% off. Any that it didn't find in the gap (2) count as at its edge. That missed our pass mark, since it lacked over a fifth of the levels. It gave no value for 1 more. As it's run here, against 33 measured levels of 4d and 5d metals on a site (21 in Si or Ge), this method was 0.12 eV off on average, or 10% of the gap (32% at worst), and mostly too high, where guessing mid-gap is 26% off. Any that it didn't find in the gap (6) count as at its edge. That passed our mark. The tests of the method as it's run here weren't blind: the calculation, and our rules for which values count, were refined after results on those cases had been seen, though nothing was fitted to them."}, "values": {"host_band_gap_eV": 5.59, "stable_charges": null, "transition_levels": [{"charges": "+6/+4", "above_valence_band_eV": null, "below_conduction_band_eV": null}, {"charges": "+4/+2", "above_valence_band_eV": 2.67, "below_conduction_band_eV": 2.91}, {"charges": "+2/+1", "above_valence_band_eV": 3.75, "below_conduction_band_eV": 1.84}, {"charges": "+1/0", "above_valence_band_eV": null, "below_conduction_band_eV": null}]}}, "DD-RSH-CAM": {"method": {"name": "DD-RSH-CAM supercell at one k-point, with the atoms relaxed from where r²SCAN left them after a search in PBEsol, and also from where the other hybrid did, and from the structures that were supplied afterwards, and corrected for its size, with r²SCAN's changes of energy in a larger supercell of 162 atoms", "program": "Our DFT code, after the semilocal runs in VASP 6.6.1, with our own scripts for the search, the relaxations and the size correction", "known_error": "As it's run here, against 9 measured levels of interstitials (all in Si or Ge), this method was 0.23 eV off on average, or 20% of the gap (54% at worst), and mostly too high, where guessing mid-gap is 26% off. Any that it didn't find in the gap (2) count as at its edge. That missed our pass mark, since it lacked over a fifth of the levels. It gave no value for 1 more. As it's run here, against 31 measured levels of 4d and 5d metals on a site (21 in Si or Ge), this method was 0.17 eV off on average, or 13% of the gap (32% at worst), and mostly too high, where guessing mid-gap is 25% off. Any that it didn't find in the gap (6) count as at its edge. That passed our mark. It gave no value for 2 more. The tests of the method as it's run here weren't blind: the calculation, and our rules for which values count, were refined after results on those cases had been seen, though nothing was fitted to them."}, "values": {"host_band_gap_eV": 8.38, "stable_charges": null, "transition_levels": [{"charges": "+6/+5", "above_valence_band_eV": null, "below_conduction_band_eV": null}, {"charges": "+5/+4", "above_valence_band_eV": 1.99, "below_conduction_band_eV": 6.39}, {"charges": "+4/+3", "below_conduction_band_eV": 3.98}, {"charges": "+3/+2", "above_valence_band_eV": 4.71, "below_conduction_band_eV": 3.66}, {"charges": "+2/+1", "above_valence_band_eV": 5.04, "below_conduction_band_eV": 3.34}, {"charges": "+1/0", "above_valence_band_eV": 8.26, "below_conduction_band_eV": 0.12}]}}}, "formation_energy_from_the_elements_in_mid_gap": {"about": "The guest comes from its element at 0 K, and any atom that it replaces returns to its own, so no compound limits their chemical potentials. The Fermi level is in the middle of HSE06's gap, and each method has its own lowest charge there. The elements have r²SCAN's structures and magnetic orders in each method, but for weak moments and moves worth under 0.05 eV, and any change that r²SCAN found in a larger supercell is added in each, unless the notes on HSE06 say otherwise. Unless it's noted otherwise, the r²SCAN and rev-vdW-DF2 values are VASP's, shifted by our DFT code's difference from it on single points in r²SCAN. The HSE06 value comes from the same code and supercells as its levels, with no dispersion forces. The rev-vdW-DF2 value comes from single points in VASP on r²SCAN's structures and spins, at each charge within 0.5 eV of the lowest in r²SCAN. HSE06's and rev-vdW-DF2's formation energies haven't been checked against measurements.", "r²SCAN": {"program": "VASP, shifted towards our DFT code", "charge": 2, "energy_eV": 1.16}, "HSE06": {"no_value": "It isn't settled in this method."}, "rev-vdW-DF2": {"program": "VASP, shifted towards our DFT code", "charge": 2, "energy_eV": -0.09}, "agreement": {"on_the_sign": "too near zero to tell", "spread_eV": 1.25, "spread_as_percent_of_the_mean_size": 200}}, "explaining_quantities": {"about": "These are for the first supercell, and the charges that came out stable, except those whose energy is only an estimate. Each functional relaxes from the last one's structure, and stops once it's predicted to gain under 8 meV more (16 in r²SCAN, after its first step), so distances may be a few hundredths of an Å off its own minimum, or still the last one's. One k-point can split bonds that should be equal, by as much as 6% for a soft centre in a narrow gap, and so a splitting of that size doesn't show a real distortion. A guest's move off its site may be false too. Orbitals are Kohn–Sham ones at the supercell's one k-point, which misses the band edges, and count from that functional's own valence-band top with no correction for the cell's charge, so they aren't transition levels. The nearest atoms needn't all be bonded.", "host_band_edges_on_r²SCAN's_structure_with_the_mean_potentials_aligned": {"r²SCAN": {"valence_band_top_eV": 0.0, "conduction_band_bottom_eV": 4.24}, "HSE06": {"valence_band_top_eV": -0.88, "conduction_band_bottom_eV": 4.61}}, "host_static_permittivity_in_r²SCAN_principal_values": [5.9, 5.9, 6.0], "r²SCAN": {"moments_and_shares": "within VASP's atomic spheres", "by_charge": {"+6": {"is_settled": false, "nearest_atoms_Å": {"O": [1.76, 1.78, 1.79, 2.04, 2.16]}, "largest_move_of_a_host_atom_Å": 2.59, "the_cell's_moment_μB": 0, "highest_filled_orbital": {"eV": 0.44, "percent_on_the_guest": 0}, "lowest_empty_orbital": {"eV": 3.59, "percent_on_the_guest": 35}}, "+4": {"nearest_atoms_Å": {"O": [1.72, 1.8, 1.8]}, "largest_move_of_a_host_atom_Å": 3.15, "the_cell's_moment_μB": 0, "highest_filled_orbital": {"eV": 0.86, "percent_on_the_guest": 3}, "lowest_empty_orbital": {"percent_on_the_guest": 26}}, "+2": {"nearest_atoms_Å": {"O": [1.84, 1.89]}, "largest_move_of_a_host_atom_Å": 1.81, "the_cell's_moment_μB": 0, "highest_filled_orbital": {"percent_on_the_guest": 13}, "lowest_empty_orbital": {"eV": 3.96, "percent_on_the_guest": 62}}, "+1": {"nearest_atoms_Å": {"O": [1.82, 1.86, 1.86, 1.88]}, "largest_move_of_a_host_atom_Å": 3.04, "the_cell's_moment_μB": 1, "moment_on_the_guest_μB": 0.76, "highest_filled_orbital": {"eV": 3.83, "percent_on_the_guest": 69}, "lowest_empty_orbital": {"eV": 4.7, "percent_on_the_guest": 3}}, "0": {"nearest_atoms_Å": {"O": [1.78, 1.82, 1.88, 2.18]}, "largest_move_of_a_host_atom_Å": 3.1, "the_cell's_moment_μB": 0, "highest_filled_orbital": {"eV": 2.12, "percent_on_the_guest": 3}, "lowest_empty_orbital": {"eV": 4.4, "percent_on_the_guest": 64}}}}, "HSE06": {"moments_and_shares": "Hirshfeld's and Voronoi's, in our DFT code", "by_charge": {"+6": {"is_settled": false, "nearest_atoms_Å": {"O": [1.74, 2.03, 2.16]}, "largest_move_of_a_host_atom_Å": 2.61, "the_cell's_moment_μB": 0, "highest_filled_orbital": {"eV": 0.46, "percent_on_the_guest": 0}, "lowest_empty_orbital": {"eV": 5.05, "percent_on_the_guest": 24}}, "+4": {"is_settled": false, "nearest_atoms_Å": {"O": [1.69, 1.78, 1.78, 1.84]}, "largest_move_of_a_host_atom_Å": 3.16, "the_cell's_moment_μB": 0, "highest_filled_orbital": {"eV": 1.09, "percent_on_the_guest": 2}, "lowest_empty_orbital": {"eV": 5.89, "percent_on_the_guest": 22}}, "+2": {"is_settled": false, "nearest_atoms_Å": {"O": [1.81, 1.84, 1.88]}, "largest_move_of_a_host_atom_Å": 1.81, "the_cell's_moment_μB": 0, "highest_filled_orbital": {"eV": 1.62, "percent_on_the_guest": 6}, "lowest_empty_orbital": {"eV": 5.38, "percent_on_the_guest": 48}}, "+1": {"is_settled": false, "nearest_atoms_Å": {"O": [1.81, 1.84, 1.84, 1.86]}, "largest_move_of_a_host_atom_Å": 3.05, "the_cell's_moment_μB": 1, "highest_filled_orbital": {"eV": 4.1, "percent_on_the_guest": 54}, "lowest_empty_orbital": {"eV": 6.27, "percent_on_the_guest": 3}}}}, "DD-RSH-CAM": {"moments_and_shares": "Hirshfeld's and Voronoi's, in our DFT code", "by_charge": {"+6": {"is_settled": false, "nearest_atoms_Å": {"O": [1.72, 2.02, 2.13]}, "largest_move_of_a_host_atom_Å": 2.64, "the_cell's_moment_μB": 0, "highest_filled_orbital": {"eV": 0.54, "percent_on_the_guest": 0}, "lowest_empty_orbital": {"eV": 7.55, "percent_on_the_guest": 52}}, "+5": {"is_settled": false, "nearest_atoms_Å": {"O": [1.8, 1.82, 2.02, 2.07, 2.07]}, "largest_move_of_a_host_atom_Å": 1.42, "the_cell's_moment_μB": 1, "moment_on_the_guest_μB": 0.84, "highest_filled_orbital": {"eV": 1.38, "percent_on_the_guest": 61}, "lowest_empty_orbital": {"eV": 6.76, "percent_on_the_guest": 56}}, "+4": {"is_settled": false, "nearest_atoms_Å": {"O": [1.68, 1.81]}, "largest_move_of_a_host_atom_Å": 3.19, "the_cell's_moment_μB": 0, "highest_filled_orbital": {"eV": 1.66, "percent_on_the_guest": 2}, "lowest_empty_orbital": {"eV": 8.54, "percent_on_the_guest": 33}}, "+2": {"is_settled": false, "nearest_atoms_Å": {"O": [1.82, 1.87]}, "largest_move_of_a_host_atom_Å": 1.79, "the_cell's_moment_μB": 0, "highest_filled_orbital": {"eV": 2.38, "percent_on_the_guest": 5}, "lowest_empty_orbital": {"eV": 7.99, "percent_on_the_guest": 50}}, "+1": {"is_settled": false, "nearest_atoms_Å": {"O": [1.8, 1.82, 1.83]}, "largest_move_of_a_host_atom_Å": 3.06, "the_cell's_moment_μB": 1, "moment_on_the_guest_μB": 0.75, "highest_filled_orbital": {"eV": 4.34, "percent_on_the_guest": 50}, "lowest_empty_orbital": {"eV": 8.98, "percent_on_the_guest": 46}}, "0": {"is_settled": false, "nearest_atoms_Å": {"O": [1.74, 1.8, 1.82]}, "largest_move_of_a_host_atom_Å": 3.16, "the_cell's_moment_μB": 0, "highest_filled_orbital": {"eV": 3.1, "percent_on_the_guest": 1}, "lowest_empty_orbital": {"eV": 8.32, "percent_on_the_guest": 45}}}}}, "structure": {"host": {"relaxed_in": "r²SCAN", "relaxed_by": "our DFT code", "cell": {"a": 4.988, "c": 5.674}, "sites": [["Ge", "3a", 0.4511, 0, "1/3"], ["O", "6c", 0.093, 0.6968, 0.4232]], "starting_structure": "a measured one from the Crystallography Open Database"}, "defect_in_r²SCAN": {"supercell_vectors_Å": [[-4.988, -8.639, 0.0], [-9.975, 0.0, 0.0], [0.0, 0.0, -11.349]], "the_16_nearest_atoms_from_the_guest_by_charge_Å": {"+6, not settled": [["O", -1.6, 0.73, -0.03], ["O", 0.47, -0.14, -1.71], ["O", -0.5, -1.66, 0.46], ["O", 1.48, -0.26, 1.38], ["O", 1.16, 1.82, 0.16], ["Ge", 2.67, 1.11, 0.95], ["O", -1.64, -1.43, -2.51], ["O", -1.67, 1.4, 2.52], ["Ge", -2.89, 1.11, 1.3], ["Ge", -0.36, -0.57, -3.37], ["Ge", 0.1, -3.33, 0.97], ["Ge", 1.55, -1.35, 2.91], ["O", 3.6, 0.65, -0.44], ["Ge", 1.41, 3.31, -0.98], ["O", 0.75, 2.69, -2.49], ["O", -1.72, 3.17, -1.36]], "+4": [["O", 1.58, 0.27, -0.62], ["O", -0.65, 1.56, 0.62], ["O", -0.19, -1.26, 1.27], ["O", -0.85, -0.46, -1.57], ["O", 2.24, 0.44, 2.13], ["O", -3.22, 0.11, -0.47], ["Ge", 0.76, 0.7, -3.11], ["Ge", 0.86, -2.63, 1.83], ["Ge", -1.84, 1.94, 1.98], ["Ge", -2.63, -0.44, -2.02], ["O", 1.8, -2.82, 0.37], ["O", -0.82, 2.42, -2.52], ["O", -2.77, 0.49, 2.3], ["O", 2.25, 3.12, 1.2], ["O", -0.75, 2.19, 3.33], ["O", 2.18, -2.04, -2.77]], "+2": [["O", 1.01, -1.27, 0.71], ["O", 0.96, 0.12, -1.56], ["O", -1.29, -1.26, -0.45], ["O", -0.91, 0.57, 1.56], ["O", -1.37, 1.35, -1.13], ["O", 0.78, 2.1, 0.11], ["Ge", -0.66, 2.92, -0.64], ["Ge", -0.16, -2.99, 0.68], ["Ge", -3.06, -1.44, -0.77], ["Ge", -2.26, 0.86, -2.65], ["O", -0.85, -2.6, 2.36], ["Ge", 2.59, 0.52, -2.5], ["Ge", -1.96, 0.67, 3.0], ["Ge", 1.92, 2.91, 1.32], ["O", 1.81, 1.86, 2.71], ["Ge", 2.9, -1.85, -1.72]], "+1": [["O", 1.62, 0.31, -0.78], ["O", -0.67, -0.77, -1.55], ["O", -0.23, 1.61, 0.91], ["O", -0.14, -1.28, 1.37], ["O", -2.4, 0.11, -0.06], ["Ge", 1.42, 0.31, -2.71], ["O", -0.6, 2.24, -2.08], ["Ge", -2.5, -0.57, -1.8], ["Ge", -1.45, 2.05, 2.14], ["Ge", 1.08, -2.4, 2.03], ["O", 2.27, -2.62, 0.72], ["O", 1.77, -1.55, -2.69], ["O", -2.59, 0.73, 2.53], ["O", 2.71, 0.48, 2.48], ["O", -0.48, -0.41, 4.04], ["Ge", 0.28, 3.72, -1.69]], "0": [["O", 1.62, 0.29, -0.65], ["O", -0.34, 1.53, 0.84], ["O", 0.16, -1.32, 1.25], ["O", -0.56, -0.46, -1.73], ["O", -2.17, -0.23, -0.04], ["Ge", -2.44, -0.56, -1.83], ["Ge", 1.54, 0.45, -2.74], ["O", -0.66, 2.33, -2.08], ["Ge", 1.28, -2.48, 2.02], ["Ge", -1.69, 2.16, 2.18], ["O", 1.83, -1.36, -2.88], ["O", -2.88, 0.32, 2.31], ["O", 2.5, -2.72, 0.79], ["O", 2.86, 0.42, 2.52], ["Ge", -3.86, -0.18, 0.71], ["O", -0.6, -0.64, 3.87]]}}}, "notes": {"on all the methods": ["Charges from +6 to 0 were calculated, in a supercell of 72 atoms whose images lie 10.0 Å apart. There, at one mean-value k-point, away from Γ, VASP relaxed 109 defect structures with PBEsol, and then, with r²SCAN, the best at each charge that the defect held. A relaxation stops, often at its first step in the second functional, once it is predicted to gain under 4 meV more in the first or 8 meV in the second (16 after its first step), and that gain is counted. One that runs out of steps may have up to 50 meV left. The size correction (after Kumagai and Oba) uses a static permittivity of 5.9 to 6.0 by axis. Of the structures in PBEsol, 60 began from random places, at charges of +6, +5, +4, +3 and +2, and twelve of these came to no usable end. Where PBEsol left other forms near the best there, the lowest few were relaxed in r²SCAN too. Last, seven in PBEsol began from the best structure of a nearby charge. That stage, with its finds carried to nearby charges, lowered the first supercell's own state by 1.55 eV at +6, 1.05 eV at +4, 0.26 eV at +3 and 0.25 eV at +2. Since the first supercell's size can decide between close structures, four more of them, at charges of +6 and +5, were relaxed in r²SCAN in a larger one too. So were two that came of relaxing a winner's structure at a nearby charge in the first supercell, at charges of +4 and +3. For the charge +5 such a structure lies 0.58 eV (11% of HSE06's gap) below the earlier choice there, and 0.20 eV above it in the first supercell. It takes that one's place in both cells. Unless it was supplied later, a structure that was replaced didn't go on to the hybrids, in which it could be the lower. After all that, six more structures were supplied, since earlier runs suggested a lower state or a further stable charge. At +5 there was one that this study's own search had found and set aside, since atoms that it pushes outwards end in the far half of the first supercell. At +4 there was one that we had relaxed in PBEsol from a form that this study's own search had set aside. At +4, +3, +1 and 0 there were four that we had reached by relaxations, at this charge or others, from a starting structure with the guest in a host atom's place and that atom beside it. Each was relaxed in r²SCAN in the first supercell and, if it was sound there, in the larger one, which decides. That lowered r²SCAN's own state by 0.12 eV at +5, 0.49 eV at +4 and 0.23 eV at +3. At +1 and 0 it gave the only state that the defect holds by itself in r²SCAN. This study's search in PBEsol hadn't reached +1 and 0. Each form that we had reached so was also tried in PBEsol at any nearby charge where it seemed promising, and only the best were supplied. A form that had been set aside was also relaxed in PBEsol at any nearby charges that the defect held, and was supplied there only if it then seemed likely to win. At +5 one Ge that has left its site ends 4.8 Å from the defect's centre in the first supercell. Such a form may be two defects that would part further in a crystal, and the size correction takes its charge as one point, so its energy is less sure than usual.", "But for what was supplied, only its likeliest places and some random ones were calculated, so a lower one may have been missed.", "A guest that takes a host atom's site, and leaves that atom between the others, can count as this defect too, but the search often misses such forms. The values aren't compared with those of the two as separate defects, which may cost less.", "At a charge of +4 and +1 it has in effect taken one Ge's site in the first supercell, so the atom without a site is the host's.", "At a charge of +6, +5 and 0 the larger supercell changed the energy by far more than is usual, so the two cells may have relaxed to different structures, and the energies and levels there are less sure.", "Only the nearest neighbours are listed, so longer bonds may be left out.", "Every value leaves out spin–orbit coupling, which in r²SCAN hardly changes the host's gap. It is strong in the 5d shell of W, so any level or spin that involves that shell is less sure.", "The host was relaxed with its symmetry kept. On a coarser k-mesh that both codes took, VASP's gap with the supercell's PAW files differs from our DFT code's in HSE06 by −0.032 eV (−0.6%), and in DD-RSH-CAM by −0.039 eV (−0.5%).", "DD-RSH-CAM's share of exact exchange comes from the electronic permittivity in r²SCAN, and wasn't made self-consistent. Fitted to the screening in the random-phase approximation on r²SCAN's bands, its inverse range is 1.37 Å⁻¹.", "The search can still miss a lower structure. In 91 settled defects of a random sample, twelve further random starting structures at each charge that they held lowered the least energy at some Fermi level by over 0.1 eV in 11, in r²SCAN's first supercell. The median of those falls was 0.4 eV (17% of the gap), and the largest 1.9 eV. Counting unstable charges too, 27 of 424 states fell by over 0.1 eV. This record's values include no such further random structures.", "At a charge of +3 and +2, the stage with random starts replaced the search's earlier state, for a gain of under 0.5 eV. That earlier state didn't go on to any larger supercell or hybrid, where it could be the lower. ", "To scale any error here, 0.1 eV is 1.8% of this crystal's gap in HSE06. The tests and other runs of ours that the methods' notes cite mostly used earlier builds of the programs."], "on r²SCAN": ["In r²SCAN the two codes differ on the level (+1/0) by 0.22 eV, or 4% of the gap.", "Aligned by the mean electrostatic potential, HSE06's valence-band top lies 0.88 eV below r²SCAN's, and its conduction-band bottom 0.37 eV above r²SCAN's, whose gap is 4.24 eV with the supercell's settings. Unless it is said below, a deep level stays put while those edges move, so its depth changes by that edge's shift.", "With r²SCAN, VASP also relaxed the states that are stable or nearly so in a larger supercell, of 162 atoms whose images lie 14.3 Å apart, and corrected them likewise. That changed their energies by +3.10 eV at +6, +1.74 eV at +5, +0.91 eV at +4, +0.50 eV at +3, −0.08 eV at +2, +0.44 eV at +1 and +1.03 eV at 0. The results include those changes, while the structures and the relaxation that follows a capture are the first cell's. Any other charge takes the change of the nearest one that was repeated, or of that one's earlier structure where the larger cell chose another. Not all of that is settled. A still larger cell might move (+6/+4), (+4/+2), (+2/+1), (+1/0) and the formation energy by up to as much again, either way.", "The level (+4/+2) takes more than one electron at once, but there the charge +3 lies 0.07 eV higher, so near that a negative U isn't shown.", "At a charge of +6, it has 4 O at 1.76 to 2.04 Å, and one Ge atom has moved 2.6 Å away from it. At a charge of +1, with one unpaired electron and 83% of the atoms' spin on one W, it has 4 O at 1.82 to 1.88 Å, and one Ge atom has moved 3.0 Å away from it.", "From its element at 0 K, whatever else that would form, it costs 1.38 eV less.", "At a charge of +4 the defect can capture an electron from the conduction-band bottom, which frees 3.02 eV. Its luminescence isn't settled, since with the atoms held the charge of +3 didn't stay on the defect, so these numbers are only for information. Of that relaxation, 0.14 eV is the correction for the cell's size, mostly for the ions' polarisation beyond it. The motion and its forces are only those within the cell. By the forces that set off that motion, the phonons' mean energy is 19 meV, and so the Huang–Rhys factor is 63. That makes the band 0.35 eV wide at half its height in the cold, and 0.59 eV at 300 K. The two states' parabolas cross 0.73 eV up, which is the classical barrier to capture without light. Any error in HSE06's gap passes into these energies. This capture is at the level (+4/+3), 2.46 eV above the valence-band top and 3.02 eV below the conduction-band bottom. That isn't among the levels above, since the state at a charge of +3 misses being stable by 0.07 eV where it comes nearest.", "At a charge of +2 at least one starting structure didn't settle, or moved atoms too far out for this cell, and is left out. Where W has a partly filled d or f shell, its levels are less sure, since r²SCAN misplaces such a shell. At a charge of 0 even the tetrahedra far from the defect turn, though they keep their bonds, so the energy there depends more than usual on the cell's size. At a charge of +6 the correction for the cell's size is 8.3 eV. It takes the charge as a point, and hasn't been tested here at so high a charge, so what rests on that state is less sure than usual. The study stops at a charge of 0, though the defect may have room for more electrons. So a level may be missing, and the formation energy too high where the Fermi level is high.", "At a charge of +6, but for the move of the valence-band top to HSE06's, holes are bound hardly more deeply than in the perfect crystal, if at all, and may lie on the host. So that charge isn't counted. Whether a charge more positive than +4 is stable isn't known, since that turns on an energy that this method can't give.", "These numbers aren't settled, and are only for information. With the Fermi level at the valence-band top, the formation energy came out at −8.14 eV at a charge of +6 and −7.62 eV at +5. Counted from the valence-band top, the runs put the level (+6/+4) at 0.21 eV.", "O₂ is taken as no richer than at 1000 K and 1 bar, and all else is at 0 K. With the Fermi level less than 1.93 eV above the valence-band top its energy is below zero, so it would form until it had pushed the Fermi level back.", "The size correction reaches 4.1 eV in the first supercell, so the energy at a charge of +4 and +3 is less sure. HSE06 often makes so wide a gap too narrow, by a few tenths of an eV or, in the widest, by over 2 eV, so levels may lie further from one edge or both than is given, and one just inside the true gap may be missed. The edges' error also passes into the formation energies of charged states, and of those with a shallow or localised carrier.", "The chemical potentials rest on energies at 0 K in r²SCAN, by our DFT code, of the elements, the host and any competing phases, each relaxed within its symmetry and searched for lower magnetic states in small cells. Those phases were picked from lists of known and predicted crystals by earlier calculations and learned potentials' estimates, so one may have been missed. Unmeasured cells that seem to be only the host with a little of the guest weren't counted.", "At a charge of +6 and 0 it has pushed one Ge so far that it may have taken that atom's site, and left that atom as the interstitial. The two may then cost less apart."], "on HSE06": ["Our DFT code then relaxed the perfect cell and twelve of the defect's structures in HSE06, on the same lattice. The perfect cell's atoms moved by up to 0.06 Å, which gained 0.86 eV, and the defect's structures were given the same moves beforehand. The valence-band top and the gap of 5.58 eV are HSE06's by our DFT code for the crystal's own cell, whose atoms were relaxed likewise, but on a k-mesh and with its symmetry kept. That widened the gap by 0.10 eV.", "The study in r²SCAN has these doubts. At a charge of +6, but for the move of the valence-band top to HSE06's, holes are bound hardly more deeply than in the perfect crystal, if at all, and may lie on the host. So that charge isn't counted. Whether a charge more positive than +4 is stable isn't known, since that turns on an energy that this method can't give. The hybrid started only from what was supplied, and from that study's structures and what those became in the other hybrid, so a level beside a charge of +6 isn't settled here either.", "At each structure's end our DFT code searched for a lower electronic state, with the net spin free. The atoms were held in that search, so it can miss a state that is lower only once they have moved. For the states that count it found none more than 0.03 eV lower.", "At a charge of +6 the defect was also relaxed from the structure and spin that it has in DD-RSH-CAM, which gave no clearly lower state that it holds tightly. Last, this hybrid relaxed the defect straight from each supplied structure. At +4, +1 and 0 that gave the state that counts, whose gain on relaxing is from there. At +5 and +3 that gave no clearly lower state that is counted.", "With r²SCAN, VASP also relaxed the states that are stable or nearly so in a larger supercell, of 162 atoms whose images lie 14.3 Å apart, and corrected them likewise. That changed their energies by +3.10 eV at +6, +1.74 eV at +5, +0.91 eV at +4, +0.50 eV at +3, −0.08 eV at +2, +0.44 eV at +1 and +1.03 eV at 0. HSE06 wasn't run in that cell, and its energies at those charges are given the same changes. A still larger cell might move a level by up to as much again, either way. Any other charge takes the change of the nearest one that was repeated, or of that one's earlier structure where the larger cell chose another. But the hybrid's state takes +0.49 eV at +5 and +0.01 eV at +3 instead, which is r²SCAN's change for another of its structures or spins.", "As the Fermi level rises through the gap, the defect's charge seems to go from +6 to +4, then +2, then +1, then 0. (+6/+4) isn't settled, and came out 0.13 eV above the valence-band top and 5.46 eV below the conduction-band bottom. It takes more than one electron at once (negative U), and there the charge +5 lies 0.40 eV higher. (+4/+2) lies 2.67 eV above the valence-band top and 2.91 eV below the conduction-band bottom. It takes more than one electron at once (negative U), and there the charge +3 lies 0.23 eV higher. (+2/+1) lies 3.75 eV above the valence-band top and 1.84 eV below the conduction-band bottom. (+1/0) isn't settled: at a charge of 0, a further electron may well be held like the one before it, but this method can't show by how much. It isn't known whether the defect can turn negative.", "Counting from the valence-band top, the study from r²SCAN's energies, in HSE06's gap of 5.49 eV on r²SCAN's structure, has (+6/+4) at 0.21 eV; (+4/+2) at 2.39 eV; (+2/+1) at 3.84 eV; (+1/0) at 5.16 eV. Not all of that study's levels are settled.", "At a charge of +4, it has 4 O at 1.69 to 1.84 Å, and one Ge atom has moved 3.2 Å away from it. At a charge of +6, it has 4 O at 1.74 to 2.03 Å, and one Ge atom has moved 2.6 Å away from it.", "The defect's own relaxation in HSE06 gained 0.31 eV at +6, 0.33 eV at +5, 0.15 eV at +4, 0.40 eV at +3, 0.16 eV at +2, 0.17 eV at +1 and 0.31 eV at 0.", "The following capture's numbers are only for information, and aren't settled, since one of its two states isn't counted as stable. At a charge of +3 the defect can capture a hole from the valence-band top, which frees 2.90 eV. Its luminescence isn't settled, since the larger supercell changed its two charges' energies unequally, and gave no relaxation energy that applies to it, so these numbers are only for information. The atoms then rearrange, by 38.4 amu^½ Å in mass-weighted distance, and give 3.70 eV to phonons, which is more than that, so it gives off no light. Of that relaxation, 1.59 eV is the correction for the cell's size, mostly for the ions' polarisation beyond it. The motion and its forces are only those within the cell. An atom moves by 1.5 Å or more, even to the nearest copy of the final structure. Any error in HSE06's gap passes into these energies. So this capture's relaxation may include a step from one well to another, which one pair of parabolas doesn't describe, and no phonon energy, Huang–Rhys factor, barrier or width is given. This capture is at the level (+4/+3), 2.90 eV above the valence-band top and 2.69 eV below the conduction-band bottom. That isn't among the levels above, since the state at a charge of +3 misses being stable by 0.23 eV where it comes nearest. In that state, with one unpaired electron and 75% of the atoms' spin on one W, it has 4 O at 1.79 to 1.98 Å, and one Ge atom has moved 1.9 Å away from it. The guest has a host atom's site at a charge of +4 but not at +3, so the zero-phonon line and any relaxation energy include that rearrangement, which a capture may not bring about.", "At a charge of +2 at least one starting structure didn't settle, or moved atoms too far out for this cell, and is left out. Where W has a partly filled d or f shell, its levels are less sure, since its starting structures and spins come mostly from semilocal functionals, and a hybrid too can misplace such a shell. That near the valence-band top, and at so high a charge, (+6/+4) may not lie in the gap at all, given the error of the correction for the cell's size. At a charge of +6 the correction for the cell's size is 7.2 eV. It takes the charge as a point, and hasn't been tested here at so high a charge, so what rests on that state is less sure than usual. The study stops at a charge of 0, though the defect may have room for more electrons. So a level may be missing where the Fermi level is high.", "These further numbers aren't settled. By HSE06's own states, at +6, +5, +4, +3, +2, +1 and 0, (+1/0) lies 0.08 eV inside the conduction band.", "HSE06 often makes so wide a gap too narrow, by a few tenths of an eV or, in the widest, by over 2 eV, so levels may lie further from one edge or both than is given, and one just inside the true gap may be missed.", "At a charge of +6 it has pushed one Ge so far that it may have taken that atom's site, and left that atom as the interstitial. The two may then cost less apart."], "on DD-RSH-CAM": ["Our DFT code then relaxed the perfect cell and twelve of the defect's structures in DD-RSH-CAM, on the same lattice. The perfect cell's atoms moved by up to 0.12 Å, which gained 3.44 eV, and the defect's structures were given the same moves beforehand. The valence-band top and the gap of 8.38 eV are DD-RSH-CAM's by our DFT code for the crystal's own cell, whose atoms were relaxed likewise, but on a k-mesh and with its symmetry kept. That widened the gap by 0.43 eV. DD-RSH-CAM's share of exact exchange falls from 100% at short range to 34% at long range, which is the inverse of the crystal's electronic permittivity, and is half way between at 0.3 Å.", "The study in r²SCAN has these doubts. At a charge of +6, but for the move of the valence-band top to HSE06's, holes are bound hardly more deeply than in the perfect crystal, if at all, and may lie on the host. So that charge isn't counted. Whether a charge more positive than +4 is stable isn't known, since that turns on an energy that this method can't give. The hybrid started only from what was supplied, and from that study's structures and what those became in the other hybrid, so a level beside a charge of +6 isn't settled here either.", "At each structure's end our DFT code searched for a lower electronic state, with the net spin free. The atoms were held in that search, so it can miss a state that is lower only once they have moved. For the states that count it found none more than 0.03 eV lower.", "At a charge of +6 the defect was also relaxed from the structure and spin that it has in HSE06, which gave no clearly lower state that it holds tightly. Last, this hybrid relaxed the defect straight from each supplied structure. At +4, +1 and 0 that gave the state that counts, whose gain on relaxing is from there. At +5 that gave no clearly lower state that is counted. At +3 that came to no usable end.", "With r²SCAN, VASP also relaxed the states that are stable or nearly so in a larger supercell, of 162 atoms whose images lie 14.3 Å apart, and corrected them likewise. That changed their energies by +3.10 eV at +6, +1.74 eV at +5, +0.91 eV at +4, +0.50 eV at +3, −0.08 eV at +2, +0.44 eV at +1 and +1.03 eV at 0. DD-RSH-CAM wasn't run in that cell, and its energies at those charges are given the same changes. A still larger cell might move a level by up to as much again, either way. Any other charge takes the change of the nearest one that was repeated, or of that one's earlier structure where the larger cell chose another. But the hybrid's state takes +0.49 eV at +5 and +0.01 eV at +3 instead, which is r²SCAN's change for another of its structures or spins.", "No negative state was found to be stable in the gap.", "Counting from the valence-band top, the study from r²SCAN's energies, in HSE06's gap of 5.5 eV, has (+6/+4) at 0.21 eV; (+4/+2) at 2.39 eV; (+2/+1) at 3.84 eV; (+1/0) at 5.16 eV. That puts (+6/+4) 5.27 eV, (+4/+2) 3.10 eV, (+2/+1) 1.64 eV and (+1/0) 0.33 eV below HSE06's conduction-band bottom. Not all of that study's levels are settled.", "At a charge of +5, with one unpaired electron and 82% of the atoms' spin on one W, it has 5 O at 1.80 to 2.07 Å, and 2 Ge atoms have moved 1.4 Å away from it. At a charge of +6, it has 4 O at 1.72 to 2.02 Å, and one Ge atom has moved 2.6 Å away from it.", "Its luminescence isn't settled, since the larger supercell changed its two charges' energies unequally, and gave no relaxation energy that applies to it. The atoms then rearrange, by 38.3 amu^½ Å in mass-weighted distance. An atom moves by 1.5 Å or more, even to the nearest copy of the final structure. Any error in DD-RSH-CAM's gap passes into these energies. So this capture's relaxation may include a step from one well to another, which one pair of parabolas doesn't describe, and no phonon energy, Huang–Rhys factor, barrier or width is given. The guest has a host atom's site at a charge of +4 but not at +3, so the zero-phonon line and any relaxation energy include that rearrangement, which a capture may not bring about.", "At a charge of +2 at least one starting structure didn't settle, or moved atoms too far out for this cell, and is left out. Where W has a partly filled d or f shell, its levels are less sure, since its starting structures and spins come mostly from semilocal functionals, and a hybrid too can misplace such a shell. At a charge of 0 even the tetrahedra far from the defect turn, though they keep their bonds, so the energy there depends more than usual on the cell's size. At a charge of +6 the correction for the cell's size is 7.4 eV. It takes the charge as a point, and hasn't been tested here at so high a charge, so what rests on that state is less sure than usual. The study stops at a charge of 0, though the defect may have room for more electrons. So a level may be missing where the Fermi level is high.", "In the study in r²SCAN, the last hole at a charge of +5 is bound hardly more deeply, if at all, than one that traps itself in the perfect crystal, which gains 0.81 eV with its self-interaction avoided. So it may belong or pass to the host, and that charge may not be stable. In our tests on oxides of Zn, Cd or main-group metals, DD-RSH-CAM's gap was usually wider than the measured one, in nine of them by 0.7 eV on average. So this gap may be too wide, and levels may lie nearer one edge or both than is given.", "At a charge of +3 and +6 it has pushed one Ge so far that it may have taken that atom's site, and left that atom as the interstitial. The two may then cost less apart."]}, "run_times": ["HSE06 single point, with a search for lower states, in our DFT code (72 atoms): 205 s on 8 vCPUs (AMD EPYC).", "HSE06 relaxation, with a search for lower states, in our DFT code, 10 runs (72 to 73 atoms): 194 to 4,110 s each on 8 vCPUs (AMD EPYC, Intel Xeon).", "HSE06 band edges of the host in our DFT code (9 atoms): 13 s on 16 vCPUs (AMD EPYC).", "HSE06 relaxation of the host's own cell in our DFT code (9 atoms): 27 s on 8 vCPUs (AMD EPYC).", "HSE06 band edges of the host in our DFT code (9 atoms): 71 s on 8 vCPUs (Intel Xeon).", "DD-RSH-CAM single point, with a search for lower states, in our DFT code (72 atoms): 363 s on 8 vCPUs (AMD EPYC).", "DD-RSH-CAM relaxation, with a search for lower states, in our DFT code, 10 runs (72 to 73 atoms): 320 to 7,271 s each on 8 vCPUs (AMD EPYC, Intel Xeon).", "DD-RSH-CAM band edges of the host in our DFT code (9 atoms): 24 s on 16 vCPUs (AMD EPYC).", "DD-RSH-CAM relaxation of the host's own cell in our DFT code (9 atoms): 123 s on 8 vCPUs (Intel Xeon).", "DD-RSH-CAM band edges of the host in our DFT code (9 atoms): 52 s on 8 vCPUs (Intel Xeon).", "HSE06 relaxation, with a search for lower states, in our DFT code, 5 runs (73 atoms): 15 to 28 s each on one H100.", "HSE06 single point, with a search for lower states, in our DFT code (73 atoms): 10 s on one H100.", "DD-RSH-CAM relaxation, with a search for lower states, in our DFT code, 5 runs (73 atoms): 24 to 76 s each on one H100.", "DD-RSH-CAM single point, with a search for lower states, in our DFT code (73 atoms): 13 s on one H100.", "HSE06 single point of a reference in our DFT code (1 atoms): 19 s on 8 vCPUs (AMD EPYC).", "r²SCAN single point, with a search for lower states, in our DFT code, 6 runs (72 to 73 atoms): 37 to 101 s each on 8 vCPUs (AMD EPYC, AMD EPYC 9755).", "r²SCAN single point of a reference in our DFT code (1 atoms): 4 s on 8 vCPUs (AMD EPYC).", "G₀W₀ of the host in our DFT code (9 atoms): 6 s on 16 vCPUs (AMD EPYC).", "G₀W₀ of a doped supercell in our DFT code, 4 runs (73 atoms): 54 to 171 s each on 16 vCPUs (AMD EPYC, Intel Xeon)."]}